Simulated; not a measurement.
{"formula": "NbPt2", "space_group": "Immm", "property": "surface energy and work function", "of": {"face": "(1 1 0)", "termination": "NbPt2, with NbPt2 at 2.29 Å beneath it as cut"}, "method": {"name": "r²SCAN on a slab", "program": "dft", "known_error": "In our r²SCAN tests, work functions were 0.2 eV too low on average and up to 0.7 (37 faces of 16 crystals), and five elements' mean surface energies within 21% of measurement; compounds' are untested."}, "notes": ["The surface stress is rough: in our test on one face of a metal, it went from 0.8 to 1.9 N/m with the mesh and the thickness.", "The slab is bare and stoichiometric. A learned potential (PET-OMat) chose its cut and starting positions, from which r²SCAN relaxed it. A reconstruction may have been missed, and no other thickness was tried.", "The values leave out spin–orbit coupling."], "caution": "Some of these results are doubtful; see the notes after them.", "values": {"surface_energy_J_per_m2": 1.98, "work_function_eV": 4.86, "tensile_surface_stress_averaged_over_directions_N_per_m": 4.0, "outer_atoms_move_out_from_slab_middle_A": {"Nb": 0.0, "Pt": 0.01}}, "structure": {"cell": {"a": 2.808, "b": 3.969, "c": 8.519}, "sites": [["Nb", "2a", 0, 0, 0], ["Pt", "4i", 0, 0, 0.3356]], "relaxed_in": "r²SCAN", "starting_structure": "a measured one from the Crystallography Open Database", "slab": {"atoms": 21, "thickness_A": 16.0, "surface_cell": {"a": 4.86, "b": 4.9, "gamma": 119.7}}}, "ground_state": {"method": "r²SCAN", "program": "dft", "energy_above_hull_meV_per_atom": 0, "magnetic_order": "none"}, "notes_on_the_results": {"notes": ["Relaxing moves Pt atoms by up to 1.2 Å, so the values are of a face that has rearranged, and may no longer end as it was cut.", "The cut breaks 19.3 Nb–Pt (2.81 Å), 19.3 Pt–Pt (2.81 to 2.83 Å) and 4.8 Nb–Nb (2.81 Å) bonds per nm², for the two new faces together.", "The remaining notes are on the crystal's structure and ground state.", "Learned potentials relaxed some other structures of this formula and put them higher, and DFT didn't calculate them, so one may still be lower."]}, "run_times": {"this_property": ["The learned potential PET-OMat, first guess at the structure, which DFT may not use (3 atoms): 16 s on 4 vCPUs (AMD EPYC).", "The learned potential PET-OMat, screening and relaxations of candidate slabs, 3 runs (at most 112 atoms): from 16 s (1 face) to 88 s (13 faces) on 16 vCPUs, summing to 2.2 min.", "r²SCAN relaxation in a fixed cell, 3 runs (cell with vacuum): from 31 s (12 atoms, 104 k-points, 3 steps) to 6.1 min (21 atoms, 64 k-points, 18 steps) on 16 vCPUs, summing to 7.5 min.", "r²SCAN single point, 3 runs (cell with vacuum): from 38 s (12 atoms, 240 k-points) to 72 s (21 atoms, 144 k-points) on 16 vCPUs, summing to 2.7 min.", "r²SCAN single point, 3 runs (3 atoms): from 35 s (4,176 k-points) to 79 s (4,560 k-points) on 4 vCPUs (AMD EPYC), summing to 2.8 min.", "Together these used 3.5 vCPU-hours.", "These runs were for 3 cuts of its faces together."]}}